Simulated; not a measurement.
{"formula": "LaP3O9", "space_group": "C222_1", "property": "dielectric response", "method": {"name": "r²SCAN perturbation theory, at 0 K", "program": "dft", "known_error": "In our tests against measurements, in r²SCAN, electronic permittivities of main-group and closed-shell compounds were typically 4% too high (65 crystals), and static ones under 20 were 4% off (85, mostly measured at room temperature)."}, "notes": ["The indices and the reflectance, at normal incidence, hold well below the gap and above the vibrations, and the polarisability is by Clausius and Mossotti's relation. A single permittivity is a mean over directions, and the single index and the reflectance follow from the mean electronic permittivity. The principal indices are listed lowest first, and the birefringence is their spread.", "Tensors have x along a and y in the plane of a and b, and a Born tensor is that of the atom at its site's listed position, with a row for each direction of the field. An element's sites are numbered in the structure's order.", "The listed frequencies are harmonic, at Γ and transverse, with each degenerate set given once. Stability away from Γ wasn't calculated.", "The static permittivity is for a cell that keeps its shape, so it leaves out any part from a piezoelectric strain.", "The remaining notes are on the crystal's structure and ground state.", "The gap in r²SCAN is typically 20 to 30% too narrow, by our tests."], "caution": "The crystal's structure or ground state is in some doubt; see the notes after the results.", "structure": {"cell": {"a": 8.678, "b": 11.314, "c": 7.424}, "sites": [["La", "4a", 0.1267, 0, 0], ["P", "4a", 0.7475, 0, 0], ["P", "8c", 0.0075, 0.3262, 0.451], ["O", "4b", 0, 0.3768, 0.25], ["O", "8c", 0.0231, 0.1976, 0.0438], ["O", "8c", 0.1384, 0.3916, 0.96], ["O", "8c", 0.15, 0.3725, 0.5356], ["O", "8c", 0.1563, 0.0194, 0.6658]], "relaxed_in": "r²SCAN", "starting_structure": "a measured one from the Crystallography Open Database"}, "values": {"static_permittivity": 7.25, "electronic_permittivity": 2.65, "ionic_permittivity": 4.6, "refractive_index": 1.63, "principal_refractive_indices": [1.597, 1.639, 1.651], "birefringence": 0.054, "reflectance_below_the_gap": 0.057, "electronic_polarisability_Å3_per_formula_unit": 15.5, "static_permittivity_tensor": [[7.68, 0, 0], [0, 6.68, 0], [0, 0, 7.39]], "electronic_permittivity_tensor": [[2.73, 0, 0], [0, 2.69, 0], [0, 0, 2.55]], "born_charges_e": [{"site": "La", "mean": 4.39, "tensor": [[4.67, 0, 0], [0, 4.59, 0.41], [0, 0.04, 3.93]]}, {"site": "P1", "mean": 3.76, "tensor": [[4.26, 0, 0], [0, 3.58, 0.3], [0, -0.57, 3.44]]}, {"site": "P2", "mean": 3.75, "tensor": [[3.69, 0.08, 0.01], [-0.13, 3.99, 0.52], [0.07, -0.29, 3.58]]}, {"site": "O1", "mean": -1.77, "tensor": [[-0.9, 0, 0.07], [0, -1.18, 0], [-0.11, 0, -3.22]]}, {"site": "O2", "mean": -1.72, "tensor": [[-1.21, 0.5, 0.02], [0.53, -2.96, -0.13], [0.07, -0.31, -0.99]]}, {"site": "O3", "mean": -1.78, "tensor": [[-2.3, -1.14, 0.23], [-1.17, -2.0, 0.16], [0.33, 0.28, -1.02]]}, {"site": "O4", "mean": -1.66, "tensor": [[-2.34, -0.78, -0.3], [-0.67, -1.54, -0.16], [-0.37, -0.18, -1.11]]}, {"site": "O5", "mean": -1.79, "tensor": [[-1.85, 0.02, 0.46], [0.01, -0.98, -0.01], [0.39, -0.13, -2.54]]}], "infrared_active_frequencies_cm-1": [37, 39, 47, 55, 82, 99, 103, 120, 121, 133, 159, 160, 186, 194, 205, 210, 210, 263, 269, 271, 288, 316, 335, 338, 349, 355, 373, 401, 448, 460, 462, 464, 489, 494, 515, 525, 553, 553, 563, 673, 703, 761, 802, 934, 985, 993, 1041, 1073, 1102, 1122, 1148, 1149, 1159, 1171, 1252, 1260, 1267], "permittivity_that_each_adds": [0.01, 0.12, 0.04, 0.0, 0.25, 0.18, 0.02, 0.11, 0.16, 0.2, 0.58, 0.0, 0.01, 0.54, 0.42, 0.11, 0.49, 0.03, 0.01, 0.0, 0.0, 0.0, 0.03, 0.0, 0.0, 0.01, 0.0, 0.0, 0.13, 0.0, 0.17, 0.04, 0.02, 0.05, 0.09, 0.0, 0.04, 0.03, 0.04, 0.0, 0.0, 0.04, 0.01, 0.06, 0.05, 0.12, 0.04, 0.01, 0.08, 0.0, 0.07, 0.01, 0.0, 0.0, 0.06, 0.0, 0.1], "other_optical_frequencies_cm-1": [79, 141, 154, 216, 234, 283, 332, 349, 432, 460, 527, 554, 678, 738, 1046, 1084, 1194, 1262], "highest_polar_longitudinal_frequency_cm-1": 1353}, "measured": ["Measured on La(PO3)3 (amorphous): refractive index 1.6 (at 546.06 nm, melt-quenched glass)."], "ground_state": {"method": "r²SCAN", "program": "dft", "energy_above_hull_meV_per_atom": 0, "magnetic_order": "none"}, "notes_on_the_results": {"notes": ["Of the 4.60 that the ions add to the mean permittivity, 0.58 comes from the vibration at 159 cm⁻¹ (kinetic energy 61% O, 29% La and 11% P), 0.54 from that at 194 cm⁻¹ (57% O and 33% La) and 0.49 from that at 210 cm⁻¹ (76% O and 19% La). The lowest vibration that adds 0.1 or more is at 39 cm⁻¹ (48% O, 32% La and 20% P), and adds 0.12. The polar vibrations' mean frequency, weighted by what each adds and taken over inverse squares, is 136 cm⁻¹.", "The lowest optical vibration's kinetic energy is 92% O, and the highest one's 54% O and 46% P.", "The remaining notes are on the crystal's structure and ground state.", "Learned potentials relaxed some other structures of this formula and put them higher, and DFT didn't calculate them, so one may still be lower."]}, "run_times": {"this_property": ["r²SCAN DFPT Γ-point phonons, permittivity and Born charges with their ground state (26 atoms, 36 k-points, 36-point k-mesh for the density and further k-points of its own for the field's response): 67 s on 16 vCPUs (AMD EPYC)."]}}